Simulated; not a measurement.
{"formula": "NaPF6·H2O", "space_group": "Pnna", "property": "spin–orbit splittings at the band edges", "method": {"name": "r²SCAN with spin–orbit coupling", "program": "dft", "known_error": "In our tests on 11 semiconductors with no atom heavier than tellurium, r²SCAN's split-off energies were typically 5% under the measured ones (in Carrier and Wei, arXiv:cond-mat/0403409), while its gaps are usually too narrow, and its spin splittings have had only one test against measurement (Sakano et al., arXiv:1205.3005)."}, "notes": ["The bands, and so the gap, were made self-consistent with spin–orbit coupling, with no atom moved.", "The crystal has an inversion, which with time reversal keeps every level twofold, so no band's spins are split.", "The remaining notes are on the crystal's structure and ground state.", "The gap of a halide in r²SCAN is typically 25 to 35% too narrow, by our tests."], "values": {"r²SCAN_gap_without_the_coupling_eV": 7.37, "r²SCAN_gap_with_the_coupling_eV": 7.37, "valence_top_at": "Γ", "conduction_bottom_at": "Γ", "valence_spin_splitting_meV": 0, "valence_spin_splitting_coefficient_α_eV_Å": 0, "conduction_spin_splitting_meV": 0, "conduction_spin_splitting_coefficient_α_eV_Å": 0}, "structure": {"cell": {"a": 10.398, "b": 7.873, "c": 6.044}, "sites": [["Na", "4d", 0.2289, 0.25, 0.25], ["H", "8e", 0.1764, 0.5105, 0.9276], ["P", "4a", 0, 0, 0], ["O", "4c", 0.25, 0, 0.4757], ["F", "8e", -0.0014, 0.5472, 0.7602], ["F", "8e", 0.0987, 0.6544, 0.4553], ["F", "8e", 0.1204, 0.1267, 0.9588]], "relaxed_in": "r²SCAN", "starting_structure": "a measured one from the Crystallography Open Database"}, "ground_state": {"method": "r²SCAN", "program": "dft", "energy_above_hull_meV_per_atom": 7, "magnetic_order": "none"}, "notes_on_the_results": {"notes": ["Without the coupling, neither edge is a threefold level that lies clear of the other bands, so no split-off energy is given."]}, "run_times": {"this_property": ["r²SCAN+SOC single point with band energies (44 atoms, 24 k-points, with a search for the band edges over many further k-points): 43 s on 16 vCPUs (AMD EPYC)."]}}